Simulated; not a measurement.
{"formula": "Li2CaTa2O7", "space_group": "I4/mmm", "property": "spin–orbit splittings at the band edges", "method": {"name": "r²SCAN with spin–orbit coupling", "program": "dft", "known_error": "In our tests on 11 semiconductors with no atom heavier than tellurium, r²SCAN's split-off energies were typically 5% under the measured ones (in Carrier and Wei, arXiv:cond-mat/0403409), while its gaps are usually too narrow, and its spin splittings have had only one test against measurement (Sakano et al., arXiv:1205.3005)."}, "notes": ["The bands, and so the gap, were made self-consistent with spin–orbit coupling, with no atom moved.", "The crystal has an inversion, which with time reversal keeps every level twofold, so no band's spins are split.", "Coordinates of k are in the reciprocal axes of the conventional cell.", "The remaining notes are on the crystal's structure and ground state.", "A real form can lie above another if it is made at high pressure or temperature. DFT can also misrank two forms, as r²SCAN puts rutile above anatase, and hcp Co above bcc.", "The gap in r²SCAN is typically 20 to 30% too narrow, by our tests."], "caution": "The crystal's structure or ground state is in some doubt; see the notes after the results.", "values": {"r²SCAN_gap_without_the_coupling_eV": 2.67, "r²SCAN_gap_with_the_coupling_eV": 2.66, "valence_top_at": "zone-boundary point k = (0.5, 0.5, 0)", "conduction_bottom_at": "Γ", "valence_spin_splitting_meV": 0, "valence_spin_splitting_coefficient_α_eV_Å": 0, "conduction_spin_splitting_meV": 0, "conduction_spin_splitting_coefficient_α_eV_Å": 0}, "structure": {"cell": {"a": 3.922, "c": 18.187}, "sites": [["Li", "4d", 0, 0.5, 0.25], ["Ca", "2a", 0, 0, 0], ["Ta", "4e", 0, 0, 0.387], ["O", "2b", 0, 0, 0.5], ["O", "4e", 0, 0, 0.2835], ["O", "8g", 0, 0.5, 0.1006]], "relaxed_in": "r²SCAN", "starting_structure": "a calculated one from the Materials Project"}, "ground_state": {"method": "r²SCAN", "program": "dft", "energy_above_hull_meV_per_atom": 31, "magnetic_order": "none"}, "notes_on_the_results": {"notes": ["Without the coupling, neither edge is a threefold level that lies clear of the other bands, so no split-off energy is given.", "The remaining notes are on the crystal's structure and ground state.", "The crystal lies 31 meV per atom above another structure of this formula, one from the Materials Project in space group Pnma."]}, "run_times": {"this_property": ["r²SCAN+SOC single point with band energies (12 atoms, 64 k-points, with a search for the band edges over many further k-points): 10 s on 16 vCPUs (AMD EPYC)."]}}